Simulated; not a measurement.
{"formula": "La3AlTiS7", "space_group": "P6_3", "property": "electric field gradients and quadrupole couplings", "method": {"name": "r²SCAN", "program": "dft", "known_error": "In our tests on 74 crystals, none a known magnet or with a U, 83 quadrupole couplings lay typically 10% from the measured ones, but small ones can be far off, and in four salts with nearly degenerate d orbitals Fe's Mössbauer splittings were mostly 1.6 to 3 times too large."}, "notes": ["The gradients are for atoms at rest. Vzz is the tensor's principal value of largest size. A coupling is the size of eQVzz/h, for the isotope's tabulated quadrupole moment Q (Stone, IAEA, INDC(NDS)-0833, 2021). A site's number counts its element's sites in the structure's order.", "The remaining notes are on the crystal's structure and ground state.", "r²SCAN can choose the wrong magnetic order, or give one to a crystal that really has none."], "caution": "The crystal's structure or ground state is in some doubt; see the notes after the results.", "structure": {"cell": {"a": 10.114, "c": 6.291}, "sites": [["La", "6c", 0.1485, 0.3773, 0], ["Al", "2b", "1/3", "2/3", 0.424], ["Ti", "2a", 0, 0, 0.324], ["S", "2b", "1/3", "2/3", 0.7793], ["S", "6c", 0.0921, 0.2277, 0.5767], ["S", "6c", 0.0994, 0.5765, 0.2812]], "relaxed_in": "r²SCAN", "starting_structure": "a calculated one from the Materials Project"}, "values": {"sites": {"La": {"Vzz_1e21_V_per_m2": -10.8, "asymmetry": 0.52, "isotope": "139La", "quadrupole_coupling_size_MHz": 54.0, "highest_NQR_line_MHz": 11.3}, "Al": {"Vzz_1e21_V_per_m2": -0.178, "asymmetry": 0.45, "Vzz_axis": "towards a neighbouring S", "isotope": "27Al", "quadrupole_coupling_size_MHz": 0.632, "highest_NQR_line_MHz": 0.183}, "Ti": {"Vzz_1e21_V_per_m2": -2.3, "asymmetry": 0.52, "isotope": "49Ti", "quadrupole_coupling_size_MHz": 13.7, "highest_NQR_line_MHz": 2.85}, "S1": {"Vzz_1e21_V_per_m2": 4.57, "asymmetry": 0.01, "isotope": "33S", "quadrupole_coupling_size_MHz": 7.67, "highest_NQR_line_MHz": 3.84}, "S2": {"Vzz_1e21_V_per_m2": -2.64, "asymmetry": 0.69, "isotope": "33S", "quadrupole_coupling_size_MHz": 4.43, "highest_NQR_line_MHz": 2.38}, "S3": {"Vzz_1e21_V_per_m2": 3.38, "asymmetry": 0.1, "isotope": "33S", "quadrupole_coupling_size_MHz": 5.68, "highest_NQR_line_MHz": 2.84}}}, "ground_state": {"method": "r²SCAN", "program": "dft", "energy_above_hull_meV_per_atom": 0, "magnetic_order": "ferromagnetic", "kind_of_order_is_decided_in_this_method": false}, "notes_on_the_results": {"notes": ["By Löwdin's projections, Al's p orbital along the axis of Vzz holds 0.57 electrons, and the two across it 0.54 each on average. These counts move charge from anions to cations, so they compare only between sites with like neighbours, and to about 0.03 electron. In our tests an imbalance of under 0.2 electron followed the gradient poorly.", "The gradients are those of the magnetic state, whose order, uneven filling of the orbitals or slight distortion can give a site a gradient or an asymmetry that the structure's symmetry forbids. Where it makes a site's atoms differ, the largest is given. Vzz runs from −10.8 to −10.0 at La and from −2.64 to +1.92 at S2. An NQR line leaves out the hyperfine field of that order, which would split it.", "The remaining notes are on the crystal's structure and ground state.", "The crystal's relaxation moved far from the starting structure.", "The magnetic order is undecided, since the lowest states are too close to rank with confidence.", "A distortion to a lower symmetry strains the crystal by up to 0.5% and shifts atoms by up to 0.05 Å, which is averaged out in the structure that is given.", "Calculated moments can open a gap as narrow as this crystal's in one that is really a metal, as r²SCAN's do in TaSe₂, though a real gap may also be wider."]}, "run_times": {"this_property": ["r²SCAN single point with electric field gradients (24 atoms, 80 k-points, spin-polarised): 36 s on 16 vCPUs (AMD EPYC).", "r²SCAN single point (24 atoms, 80 k-points, spin-polarised): 51 s on 16 vCPUs (AMD EPYC).", "Together these used 23 vCPU-minutes."]}}